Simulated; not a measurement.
{"formula": "RbKAs3", "space_group": "Fmmm", "property": "Bader charges", "method": {"name": "r²SCAN+rVV10, with Bader's analysis of the density", "program": "our DFT code", "known_error": "In our tests on over 100 crystals, our DFT code's and VASP's mean charges of an element differed by 0.01 e in the median, and by about 0.3 e at most, in perchlorates, where our DFT code's match a calculation with all the electrons."}, "notes": ["A Bader charge is not an oxidation state: in a salt it's usually smaller, and in an alloy it also counts how the atoms share the space.", "Our own script averages the atoms' charges, and gives any maximum of the density on a bond between two like atoms of a non-metal or metalloid to those atoms."], "caution": "The crystal's structure or ground state is in some doubt; see the notes after the results.", "values": {"mean_charges_e": {"Rb": 0.77, "K": 0.78, "As": -0.52}, "mean_basin_volumes_Å3": {"Rb": 30.8, "K": 22.1, "As": 36.9}}, "structure": {"cell": {"a": 8.598, "b": 9.904, "c": 15.376}, "sites": [["Rb", "8f", 0.25, 0.25, 0.25], ["K", "8h", 0, 0.247, 0], ["As", "8i", 0, 0, 0.3457], ["As", "16n", 0.2421, 0, 0.4224]], "relaxed_in": "r²SCAN+rVV10", "starting_structure": "a calculated one, made by putting other elements into a structure from the Materials Project or the Crystallography Open Database and relaxing it with the learned potential PET-OMat"}, "ground_state": {"method": "r²SCAN+rVV10", "program": "our DFT code", "energy_above_hull_meV_per_atom": 1, "magnetic_order": "none"}, "notes_on_the_results": {"notes": ["The remaining notes are on the crystal's structure and ground state.", "At its size, the gap in r²SCAN+rVV10 is typically 20 to 40% too narrow, by our tests, and can be under half the real one."]}, "run_times": {"this_property": ["Our DFT code, r²SCAN+rVV10 single point with Bader charges (10 atoms, 128 k-points): 47 s on 4 vCPUs (Intel Xeon)."]}}